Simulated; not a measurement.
{"formula": "C8H8DyNO9", "space_group": "P-1", "property": "surface energy and band edges", "of": {"face": "(1 0 1)", "termination": "O, with O at 0.11 Å and H at 0.36 Å beneath it as cut"}, "method": {"name": "r²SCAN+rVV10 on a slab, with HSE06 for the band edges that are marked so", "program": "our DFT code", "known_error": "In our tests on ten faces, ionisation energies were on average 0.4 eV off in HSE06 and 0.8 in r²SCAN, and up to 1.1 and 1.7 too low (MgO), and seven faces' affinities 0.3 and 0.4 eV off on average, and up to 0.9 and 1.2; the surface energy is untested."}, "notes": ["The band edges given are the crystal's own.", "Broken C–C bonds may be left dangling, and a face that rebonds can have a far lower energy and other band edges.", "The surface stress is rough: in our test on one face of a metal, it went from 0.8 to 1.9 N/m with the mesh and the thickness.", "Layers, chains or molecules can stay where the learned potential left them, with forces under the limit, so the outer atoms' moves are unsure.", "The cut parts a slightly buckled plane of atoms, and a face that ends in the whole plane can have very different values.", "The cut breaks 2.1 Dy–O (2.39 Å) and 1.0 C–C (1.54 Å) bonds per nm², besides 4.1 H···O (1.77 to 1.78 Å) hydrogen bonds, for the two new faces together.", "The band edges leave out the 4f levels of Dy, which may really lie in the gap and set the ionisation energy or the affinity.", "The slab is bare and stoichiometric. A learned potential (PET-OMat) chose its cut and starting positions, from which r²SCAN+rVV10 relaxed it, with its middle held. A reconstruction may have been missed.", "The remaining notes are on the crystal's structure and ground state.", "Dy is calculated as trivalent, with its 4f electrons held in the core, so their moment and levels are left out. Its PAW file is pslibrary's, regenerated with an added f projector that was set by agreement with VASP.", "The gap in r²SCAN+rVV10 is usually too narrow, but the 4f levels that are left out, above all Pr's and Tb's, can really lie inside a wide gap, and make the real one narrower still."], "caution": "Some of these results are doubtful; see the notes after them.", "structure": {"cell": {"a": 6.383, "b": 9.521, "c": 9.585, "alpha": 72.32, "beta": 78.04, "gamma": 80.44}, "sites": [["N", "2i", 0.2311, 0.0539, 0.4556], ["H", "2i", 0.058, 0.3545, 0.7105], ["H", "2i", 0.0186, 0.4046, 0.3397], ["H", "2i", 0.0342, 0.248, 0.8666], ["H", "2i", 0.1008, 0.3344, 0.0998], ["H", "2i", 0.1163, 0.2111, 0.5677], ["H", "2i", 0.2654, 0.9817, 0.555], ["H", "2i", 0.2747, 1.0053, 0.8047], ["H", "2i", 0.298, 0.8402, 0.8175], ["Dy", "2i", 0.4111, 0.7116, 0.2004], ["C", "2i", 0.091, 0.2955, 0.3342], ["C", "2i", 0.1374, 0.2549, 0.2023], ["C", "2i", 0.143, 0.1912, 0.4599], ["C", "2i", 0.2258, 0.1132, 0.1977], ["C", "2i", 0.272, 0.0046, 0.331], ["C", "2i", 0.2668, 0.0742, 0.0562], ["C", "2i", 0.382, 0.4828, 0.5178], ["C", "2i", 0.4462, 0.5597, 0.9394], ["O", "2i", 0.0514, 0.6944, 0.2095], ["O", "2i", 0.262, 0.5535, 0.4265], ["O", "2i", 0.2642, 0.9376, 0.7495], ["O", "2i", 0.2787, 0.1806, 0.9355], ["O", "2i", 0.2863, 0.9416, 0.055], ["O", "2i", 0.3292, 0.3853, 0.6373], ["O", "2i", 0.3476, 0.871, 0.3451], ["O", "2i", 0.3806, 0.6825, 0.9659], ["O", "2i", 0.4333, 0.5249, 0.8261]], "relaxed_in": "r²SCAN+rVV10", "starting_structure": "a measured one from the Crystallography Open Database", "slab": {"atoms": 162, "thickness_A": 16.7, "surface_cell": {"a": 9.52, "b": 10.36, "gamma": 79.7}}}, "values": {"surface_energy_J_per_m2": 0.62, "ionisation_energy_eV": 6.13, "electron_affinity_eV": 3.11, "ionisation_energy_hse06_eV": 6.55, "electron_affinity_hse06_eV": 2.71, "work_function_eV": 3.23, "gap_at_face_eV": 0.0, "tensile_surface_stress_averaged_over_directions_N_per_m": 0.2, "outer_atoms_move_out_from_slab_middle_A": {"O": 0.05}}, "ground_state": {"method": "r²SCAN+rVV10", "program": "our DFT code", "energy_above_hull_meV_per_atom": 113, "magnetic_order_without_4f_moments": "none"}, "notes_on_the_results": {"notes": ["Relaxing moves O atoms by up to 2.0 Å, so the values are of a face that has rearranged, and may no longer end as it was cut.", "The face has states of its own at the Fermi level. Moments or a larger reconstruction could open a gap and lower the energy.", "HSE06 was run on a mesh that is coarse for a slab with no gap, so its band edges are less sure."]}, "run_times": {"this_property": ["The learned potential PET-OMat, first guess at the structure, which DFT may not use (54 atoms): 14 s on 4 vCPUs (Intel Xeon).", "The learned potential PET-OMat, screening and relaxations of candidate slabs, 4 runs: from 6.2 min (at most 128 atoms, 1 face) to 19 min (at most 128 atoms, 8 faces) on 16 vCPUs, summing to 50 min.", "Our DFT code, r²SCAN+rVV10 relaxation in a fixed cell, 7 runs (cell with vacuum): from 77 s (108 atoms, 4 k-points, 11 steps) to 4.6 min (162 atoms, 16 k-points, 11 steps) on 16 vCPUs (Intel Xeon), summing to 18 min.", "Our DFT code, r²SCAN+rVV10 single point, 12 runs: from 17 s (54 atoms, 30 k-points) to 7.5 min (162 atoms, 36 k-points, cell with vacuum) on 16 vCPUs (Intel Xeon), summing to 18 min.", "Our DFT code, r²SCAN+rVV10 single point with band energies, 4 runs: from 8 s (54 atoms, 12 k-points, bands at 1 k-point) to 2.5 min (162 atoms, 6 k-points, bands at 14 k-points, cell with vacuum) on 16 vCPUs (Intel Xeon), summing to 5.0 min.", "Our DFT code, HSE06 single point with band energies (54 atoms, 12 k-points, bands at 2 k-points): 5.2 min on 16 vCPUs (Intel Xeon).", "Our DFT code, HSE06 single point, 3 runs (108 atoms, cell with vacuum): from 21 min (4 k-points) to 56 min (6 k-points) on 32 vCPUs, summing to 1.8 h.", "Together these used 82 vCPU-hours.", "These runs were for 3 cuts of its faces together."]}}